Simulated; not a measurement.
{"formula": "ScPaVO6", "space_group": "C2", "property": "electric field gradients and quadrupole couplings", "method": {"name": "r²SCAN", "program": "dft", "known_error": "In our tests on 74 crystals, none a known magnet or with a U, 83 quadrupole couplings lay typically 10% from the measured ones, but small ones can be far off, and in four salts with nearly degenerate d orbitals Fe's Mössbauer splittings were mostly 1.6 to 3 times too large."}, "notes": ["The gradients are for atoms at rest. Vzz is the tensor's principal value of largest size. A coupling is the size of eQVzz/h, for the isotope's tabulated quadrupole moment Q (Stone, IAEA, INDC(NDS)-0833, 2021). A site's number counts its element's sites in the structure's order.", "Spin–orbit coupling is left out, which can move the gradients at and beside Pa. In our tests it moved some heavy elements' by next to nothing, and Bi's in Bi₂Se₃ by over half.", "The gradients are those of the magnetic state, whose order, uneven filling of the orbitals or slight distortion can give a site a gradient or an asymmetry that the structure's symmetry forbids. Where it makes a site's atoms differ, the largest is given. An NQR line leaves out the hyperfine field of that order, which would split it.", "The remaining notes are on the crystal's structure and ground state.", "Few compounds of Pa have been made, so a missing competing phase is likelier than usual.", "r²SCAN can choose the wrong magnetic order, or give one to a crystal that really has none."], "caution": "Some of these results are doubtful; see the notes after them.", "values": {"sites": {"Sc": {"Vzz_1e21_V_per_m2": 1.78, "asymmetry": 0.46, "isotope": "45Sc", "quadrupole_coupling_size_MHz": 9.46, "highest_NQR_line_MHz": 1.98}, "Pa1": {"Vzz_1e21_V_per_m2": null}, "Pa2": {"Vzz_1e21_V_per_m2": null}, "V": {"Vzz_1e21_V_per_m2": 3.8, "asymmetry": 0.19, "Vzz_axis": "at 14° to its shortest bond (to O)", "isotope": "51V", "quadrupole_coupling_size_MHz": 4.78, "highest_NQR_line_MHz": 1.02}, "O1": {"Vzz_1e21_V_per_m2": 1.91, "asymmetry": 0.88, "isotope": "17O", "quadrupole_coupling_size_MHz": 1.18, "highest_NQR_line_MHz": 0.319}, "O2": {"Vzz_1e21_V_per_m2": 3.57, "asymmetry": 0.58, "isotope": "17O", "quadrupole_coupling_size_MHz": 2.21, "highest_NQR_line_MHz": 0.626}, "O3": {"Vzz_1e21_V_per_m2": 2.12, "asymmetry": 0.85, "isotope": "17O", "quadrupole_coupling_size_MHz": 1.31, "highest_NQR_line_MHz": 0.356}, "O4": {"Vzz_1e21_V_per_m2": 3.43, "asymmetry": 0.96, "isotope": "17O", "quadrupole_coupling_size_MHz": 2.12, "highest_NQR_line_MHz": 0.565}, "O5": {"Vzz_1e21_V_per_m2": 3.45, "asymmetry": 0.85, "isotope": "17O", "quadrupole_coupling_size_MHz": 2.14, "highest_NQR_line_MHz": 0.58}, "O6": {"Vzz_1e21_V_per_m2": 3.62, "asymmetry": 0.44, "isotope": "17O", "quadrupole_coupling_size_MHz": 2.24, "highest_NQR_line_MHz": 0.649}}}, "structure": {"cell": {"a": 5.179, "b": 8.889, "c": 9.553, "beta": 90.08}, "sites": [["Sc", "4c", 0.0097, 0, 0.2494], ["Pa", "2a", 0, 0.3305, 0], ["Pa", "2b", 0, 0.3302, 0.5], ["V", "4c", 0.0041, 0.6651, 0.2501], ["O", "4c", 0.1413, 0.8137, 0.6404], ["O", "4c", 0.1527, 0.5046, 0.6327], ["O", "4c", 0.156, 0.5129, 0.1413], ["O", "4c", 0.1641, 0.8231, 0.1339], ["O", "4c", 0.1768, 0.1639, 0.6338], ["O", "4c", 0.1908, 0.1638, 0.1318]], "relaxed_in": "r²SCAN", "starting_structure": "a calculated one from the Alexandria database"}, "ground_state": {"method": "r²SCAN", "program": "dft", "energy_above_hull_meV_per_atom": 76, "magnetic_order": "ferromagnetic", "kind_of_order_is_decided_in_this_method": false}, "notes_on_the_results": {"notes": ["In 10²¹ V/m², Vzz comes out as −16.6 (asymmetry 0.74) at Pa1 and +27.1 (asymmetry 0.43) at Pa2. That isn't given as a value, since the f shell may be partly filled, and this calculation can't be relied on for which of its orbitals are filled.", "By Löwdin's projections, V's d orbitals hold 3.17 electrons, and dxy + dx²−y² − (dxz + dyz)/2 − dz² is +0.55, with z along the axis of Vzz. These counts move charge from anions to cations, so they compare only between sites with like neighbours, and to about 0.03 electron. A positive imbalance makes Vzz more positive, but uneven p orbitals, which aren't counted, often outweigh it.", "Where the asymmetry is near 1, Vzz's sign and axis say little.", "The remaining notes are on the crystal's structure and ground state.", "The crystal's relaxation began in space group P312 with 9 atoms in the primitive cell, and didn't keep that symmetry.", "Without a U, the gap in r²SCAN of a compound with moments on an open d shell can be several times too narrow."]}, "run_times": {"this_property": ["r²SCAN single point with electric field gradients (36 atoms, 128 k-points, spin-polarised): 2.5 min on 16 vCPUs (Intel Xeon).", "r²SCAN single point (36 atoms, 128 k-points, spin-polarised): 4.1 min on 16 vCPUs (Intel Xeon).", "Together these used 1.8 vCPU-hours."]}}